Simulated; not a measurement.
{"formula": "WO3", "space_group": "P2_12_12_1", "property": "lattice thermal conductivity", "of": {"temperature_K": 600}, "method": {"name": "the phonons' Boltzmann equation with three-phonon, four-phonon and isotope scattering, and wave-like tunnelling between branches, on forces from r²SCAN", "program": "The DFT code, phono3py 4.13 and FourPhonon 1.3, with our own scripts for the force constants", "known_error": "In our test of r²SCAN near 300 K on 44 crystals that are bonded in three dimensions, it lay typically 13% above single crystals' measured values and 50% above polycrystals', and one in ten was off by a factor of 2."}, "notes": ["The conductivity is a mean over directions, for the perfect lattice as it is at 0 K, whether or not that survives to this temperature.", "The force constants were fitted to the forces in 86 randomly displaced supercells, with Born charges found by perturbation theory with r²SCAN.", "The strongest bonds set the cubic forces' share, which says little of a loosely held atom.", "The carriers' medians are weighted by the heat that each mode carries, and that of the free path needn't be the product of the other two. These medians follow whichever modes still carry the heat, so more scattering can raise them.", "Branches are counted from the lowest at each wavevector.", "The phonons' mesh has 405 wavevectors, and a listed mode's share of the heat is that of all its equivalent wavevectors together. The modes nearest Γ also stand for the longer waves that the mesh misses, so their shares, and those of the lowest frequencies, depend on the mesh.", "Tunnelling between branches is in the conductivity, and is left out of the shares of the heat and of the medians.", "The grains' walls are taken to scatter every phonon. The values by axis within one grain have the bulk crystal's tunnelling.", "An element's sites are numbered in the order in which the structure lists them.", "Wavevectors q are in the reciprocal axes of the conventional cell.", "The values leave out spin–orbit coupling.", "The remaining notes are on the crystal's structure and ground state.", "The gap in r²SCAN is typically 20 to 30% too narrow, by our tests."], "values": {"conductivity_W_per_m_K": 4.2, "conductivity_by_axis_W_per_m_K": {"a": 4.3, "b": 5.3, "c": 3.0}, "isotopically_pure_conductivity_W_per_m_K": 4.2, "conductivity_in_100_nm_grains_W_per_m_K": 3.8, "conductivity_by_axis_within_one_100_nm_grain_W_per_m_K": {"a": 4.0, "b": 4.8, "c": 2.7}, "frequency_below_which_heat_is_carried_in_100_nm_grains_cm-1": {"50%": 91, "90%": 361}, "percent_of_heat_by_the_lowest_three_branches_in_100_nm_grains": 49, "lattice_thermal_diffusivity_mm2_per_s": 1.5, "isochoric_heat_capacity_MJ_per_m3_K": 2.81, "heat_carriers": {"median_free_path_nm": 7.0, "median_speed_km_per_s": 2.8, "median_lifetime_ps": 2.1, "percent_of_heat_capacity_that_carries_half_the_heat": 4.1}, "frequency_below_which_heat_is_carried_cm-1": {"50%": 86, "90%": 343}, "percent_of_heat_by_frequency_cm-1": {"0 to 100": 60, "100 to 200": 22, "200 to 300": 7, "300 to 400": 5, "400 to 500": 1, "500 to 600": 0, "600 to 700": 2, "over 700": 4}, "percent_of_heat_by_branch": {"1": 20, "2": 18, "3": 15, "4": 8, "5": 7, "6": 4, "7 to 48": 28}, "modes_that_carry_the_most_heat": [{"branch": 2, "at": "q = (0, 0, 1/5)", "equivalent_wavevectors": 2, "frequency_cm-1": 23, "speed_km_per_s": 2.5, "lifetime_ps": 42, "percent_of_heat": 1.7}, {"branch": 1, "at": "q = (0, 1/9, 0)", "equivalent_wavevectors": 2, "frequency_cm-1": 18, "speed_km_per_s": 2.8, "lifetime_ps": 41, "percent_of_heat": 1.5}, {"branch": 2, "at": "q = (1/9, 1/9, 0)", "equivalent_wavevectors": 4, "frequency_cm-1": 29, "speed_km_per_s": 2.6, "lifetime_ps": 20, "percent_of_heat": 1.2}, {"branch": 3, "at": "q = (0, 1/9, 0)", "equivalent_wavevectors": 2, "frequency_cm-1": 33, "speed_km_per_s": 4.8, "lifetime_ps": 10, "percent_of_heat": 1.1}, {"branch": 1, "at": "q = (1/9, 1/9, 1/5)", "equivalent_wavevectors": 8, "frequency_cm-1": 35, "speed_km_per_s": 2.5, "lifetime_ps": 9.1, "percent_of_heat": 1.0}, {"branch": 1, "at": "q = (1/9, 1/9, 0)", "equivalent_wavevectors": 4, "frequency_cm-1": 26, "speed_km_per_s": 2.6, "lifetime_ps": 16, "percent_of_heat": 0.9}, {"branch": 3, "at": "q = (0, 1/9, 1/5)", "equivalent_wavevectors": 4, "frequency_cm-1": 48, "speed_km_per_s": 4.4, "lifetime_ps": 5.0, "percent_of_heat": 0.9}, {"branch": 3, "at": "q = (1/9, 1/9, 1/5)", "equivalent_wavevectors": 8, "frequency_cm-1": 55, "speed_km_per_s": 4.2, "lifetime_ps": 3.0, "percent_of_heat": 0.9}], "heat_capacity_weighted_anharmonic_linewidth_percent_of_frequency": 3.9, "cubic_forces_at_classical_thermal_displacements_percent_of_harmonic": 18, "four_phonon_percent_of_heat_carrying_phonons_scattering": 11, "tunnelling_percent_of_conductivity": 18}, "structure": {"cell": {"a": 5.196, "b": 5.287, "c": 7.736}, "sites": [["W", "4a", 0.2348, 0.0028, 0.0361], ["O", "4a", 0.0364, 0.2873, 0.0329], ["O", "4a", 0.0306, 0.2789, 0.467], ["O", "4a", 0.1845, 0.0078, 0.7559]], "relaxed_in": "r²SCAN", "starting_structure": "a calculated one from the Alexandria database"}, "ground_state": {"method": "r²SCAN", "program": "dft", "energy_above_hull_meV_per_atom": 0, "magnetic_order": "none"}, "notes_on_the_results": {"notes": ["The conductivity would be 11% higher without four-phonon scattering, and 3% lower in the relaxation-time approximation.", "Our own correction for the longest sound waves, which phono3py's mesh samples poorly, gives 6% of the conductivity.", "Tunnelling isn't calculated again for the mean values without four-phonon scattering, with one isotope of each element and in grains, but is held at 0.77 W/(m K).", "By the fitted force constants, the lowest optical mode at Γ is 57 cm⁻¹, moving the atoms mostly along a, with 71% of its kinetic energy on W and 29% on O (19% on O2); and the lowest mode of the waves that double the cell, at q = (0, 0, 1/2), is 46 cm⁻¹, with 85% of its kinetic energy on W and 15% on O.", "A separate calculation of its harmonic spectrum, by frozen waves, found no imaginary mode at its own wavevectors."]}, "run_times": {"this_property": ["Drawing of randomly displaced supercells: 2 s on 4 vCPUs (AMD EPYC).", "r²SCAN single point, 62 runs: from 8 s (80 atoms, 4 k-points) to 19 s (80 atoms, 6 k-points) on 16 vCPUs (AMD EPYC), summing to 13 min.", "r²SCAN single point, 28 runs: from 13 s (48 atoms, 6 k-points) to 27 s (48 atoms, 2×2×2 k-mesh) on 4 vCPUs (AMD EPYC), summing to 9.6 min.", "r²SCAN DFPT permittivity and Born charges with their ground state (16 atoms, 72 k-points, further k-points of its own for the field's response): 24 s on 16 vCPUs (AMD EPYC).", "phono3py and FourPhonon, phonon Boltzmann transport with three-phonon scattering and randomly sampled four-phonon processes, after a fit of force constants to given forces (16 atoms, 405 three-phonon q-points): 4.6 min on 16 vCPUs (Intel Xeon).", "Together these used 5.5 vCPU-hours."]}}